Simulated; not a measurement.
{"material": "amorphous SiO₂/largely crystalline HfO₂ with an oxide layer of 50% Mg and 50% Sc", "family": "dipole layers between amorphous silica and largely crystalline hafnia", "design": {"dopant": "Sc", "codopant": "Mg", "share": 50}, "added_cations_1e14_per_cm2": {"Mg": 3.63, "Sc": 3.63}, "method": "Learned potentials made this structure. NEP89 quenched the two films, and PET-MAD relaxed them, and then, with every mass set to 25 u, melted the middle of the stack at 5000 K, held it at 3200 K for 4.5 ps, cooled it to 1400 K in 9 ps and then to 100 K, and relaxed it. r²SCAN at 500 eV (PAW, Γ point, dipole correction) then relaxed it for up to 12 steps, towards 0.12 eV/Å. Atoms tagged 0 stayed where the potentials put them, and those tagged 2 moved as one body. The undoped stacks' and crystalline oxides' values were calculated beforehand in the DFT code, with the same PAW files. A threshold shift is the vacuum step of a blank, which is the same stack with a layer of HfO₂, less this stack's.", "check_against_measurements": "This method missed its check: for six elements, differences between mean shifts were 0.32 V off, where 0.25 was allowed and predicting no change gives 0.44. That supports a large change's direction, and not its size. The other quantities are unchecked. Measured with Sc alone, in other stacks: −0.05 V for a whole film of its oxide, with fixed charge taken out (Adachi et al., ECS Transactions 11(4), 157, 2007).", "limits": "There is no silicon channel, gate metal or fixed charge, and the layer was put at the interface by hand. The potentials have no explicit long-range electrostatics. PET-MAD's energies favour large dipoles more than r²SCAN's do, so it probably exaggerates differences between layers. The slab's free faces can set its gap. The melt's height is fixed by an assumed volume for each oxide, which the added thickness mostly repeats.", "note": "This is one small glass. Its step scatters from glass to glass by 0.6 to 1.2 V, depending on the layer, so only the mean of many is a prediction. A state's shares are as the DFT code divides it among the atoms, and another division would give other shares.", "zero_of_the_shifts": "The blank only adds HfO₂ to HfO₂, which should shift nothing, yet its vacuum step lies 0.26 ± 0.05 V from that of the stack with no layer, for an unknown cause. So the zero of these shifts is unsure by about that much, and those from the blank were mostly more negative than the measured ones.", "threshold_shift_of_all_cells_V": {"mean": -0.277, "standard_error": 0.072, "cells": 128, "mean_from_the_stack_with_no_layer": -0.012}, "r2SCAN": {"vacuum_step_hafnia_less_silica_eV": -1.423, "slab_gap_eV": 4.376, "highest_filled_state_shares": {"Si": 0.01, "O": 0.95, "Hf": 0.03, "Sc": 0.0, "Mg": 0.01}, "lowest_empty_state_shares": {"Si": 0.0, "O": 0.39, "Hf": 0.61, "Sc": 0.0, "Mg": 0.0}, "threshold_shift_V": -0.057, "largest_force_left_eV_per_angstrom": 0.071, "dopants": {"Mg": {"effective_coordination_number": 4.25, "oxygen_bond_angstrom": 2.022, "share_of_its_oxygens_on_Si": 0.38, "share_of_its_oxygens_on_Hf": 0.75}, "Sc": {"effective_coordination_number": 4.92, "oxygen_bond_angstrom": 2.054, "share_of_its_oxygens_on_Si": 0.37, "share_of_its_oxygens_on_Hf": 0.79}}, "Si_O_Si_bridges": 41, "oxygens_on_one_Si": 14, "O_O_bonds": 0}, "structure_from_the_learned_potentials": {"cell_angstrom": [10.5, 10.5, 28.0], "elements": "Si O Si O O O O O O Si O O Si O O O Si O O O Si O O O Si O O O O O Si O Si Si Si Si Si Si O O O O O Si Si O O O Si O O Si O Si Si O O Si O Si O O O O Si O O O O O Si O O Hf O O O O O O O O Hf Hf O Hf O O Hf O O O O O O O O O Hf Hf Hf Hf Hf Hf Hf O Hf O O O O O Hf Hf Hf Hf O O O Hf O O O Hf O O O Hf O O O O O Hf Hf O O O O Hf O Hf O O Sc O O Sc O O Mg O Mg O O O Sc Mg Mg Sc O O", "tags": "001010011000010001111111000001010000111000110110110101100110010001101110211221221112112121212112221212111221111211212211222211222212122112121221111111111111111111", "positions_angstrom": [[4.132, 8.754, 5.762], [2.688, 8.373, 5.06], [9.621, 8.245, 12.72], [7.721, 10.191, 6.123], [2.988, 8.709, 11.98], [3.812, 10.216, 6.369], [1.936, 1.716, 5.88], [3.823, 2.763, 10.066], [5.261, 9.845, 10.883], [5.612, 3.394, 6.473], [0.353, 2.418, 7.97], [10.269, 0.332, 6.476], [8.254, 7.881, 8.297], [9.408, 3.117, 10.08], [8.756, 3.938, 7.732], [3.432, 5.638, 8.18], [9.342, 2.672, 8.563], [1.393, 2.249, 10.39], [10.379, 7.26, 11.619], [6.187, 1.831, 10.157], [3.691, 9.286, 10.652], [5.562, 4.507, 10.511], [9.989, 1.911, 12.198], [1.551, 6.208, 9.912], [0.407, 1.832, 6.431], [3.043, 1.366, 8.149], [9.001, 9.326, 8.28], [4.945, 4.82, 6.05], [0.233, 7.231, 5.381], [7.992, 8.11, 12.37], [9.237, 6.753, 5.82], [3.463, 8.055, 9.552], [8.638, 3.799, 6.105], [2.546, 6.866, 8.805], [3.883, 5.871, 6.625], [1.753, 7.31, 5.907], [0.961, 6.053, 11.414], [8.974, 0.704, 12.71], [6.122, 2.846, 15.701], [9.83, 2.774, 5.604], [2.514, 5.866, 5.73], [5.71, 3.415, 8.078], [0.528, 4.446, 11.699], [1.837, 2.15, 15.438], [7.04, 8.724, 5.904], [7.305, 6.276, 14.388], [3.38, 1.758, 14.959], [8.46, 1.379, 8.085], [5.359, 3.165, 9.667], [9.899, 9.825, 12.591], [4.424, 7.41, 6.65], [7.45, 6.944, 11.291], [5.634, 8.903, 5.099], [7.671, 5.024, 13.407], [0.128, 2.921, 11.128], [9.16, 6.843, 7.443], [8.917, 5.226, 5.392], [2.74, 1.629, 9.717], [7.897, 7.31, 9.781], [3.354, 1.25, 6.581], [6.888, 8.104, 7.425], [2.079, 6.174, 12.603], [7.098, 3.296, 5.808], [4.581, 2.198, 6.069], [8.854, 0.055, 7.235], [5.39, 1.318, 12.671], [7.675, 0.406, 11.726], [1.863, 7.658, 7.527], [8.082, 5.554, 11.891], [3.672, 3.95, 13.299], [6.115, 0.715, 11.347], [8.114, 7.74, 5.157], [9.304, 1.502, 22.886], [9.344, 3.237, 18.774], [8.948, 4.427, 14.208], [6.495, 1.499, 22.936], [9.305, 5.004, 22.884], [2.926, 8.429, 19.251], [1.565, 3.25, 21.124], [4.06, 8.5, 22.887], [8.667, 6.804, 17.032], [5.943, 6.409, 17.641], [2.965, 7.799, 13.704], [0.099, 10.248, 22.513], [8.542, 1.147, 14.165], [4.241, 3.123, 18.706], [4.055, 1.506, 22.882], [7.953, 1.589, 19.27], [7.932, 1.501, 21.413], [7.71, 10.32, 17.422], [4.096, 6.749, 20.927], [5.902, 7.008, 11.762], [9.31, 8.502, 22.886], [2.041, 8.568, 15.275], [6.151, 3.524, 18.311], [4.052, 5.004, 22.888], [6.494, 5.0, 22.937], [4.09, 3.257, 20.927], [6.908, 1.824, 17.32], [5.349, 6.75, 22.513], [9.184, 10.365, 18.802], [2.683, 5.002, 21.411], [1.882, 8.434, 17.294], [9.554, 6.488, 18.819], [4.328, 6.882, 18.785], [6.815, 3.251, 21.123], [0.102, 6.751, 22.508], [8.303, 4.979, 19.319], [3.127, 5.026, 19.259], [10.452, 1.539, 18.923], [2.91, 1.538, 19.288], [9.341, 3.249, 20.929], [1.948, 5.07, 17.301], [4.997, 2.654, 14.034], [7.932, 5.001, 21.413], [7.059, 8.161, 17.428], [9.344, 10.249, 20.929], [1.245, 5.001, 22.934], [0.795, 6.896, 17.966], [6.063, 7.924, 13.871], [1.244, 1.5, 22.94], [6.501, 8.502, 22.938], [6.818, 10.25, 21.121], [5.344, 3.251, 22.511], [5.119, 1.277, 18.044], [0.226, 4.621, 18.43], [6.82, 6.752, 21.126], [5.352, 10.249, 22.511], [1.568, 10.251, 21.125], [4.094, 10.247, 20.93], [0.375, 9.661, 17.98], [9.344, 6.752, 20.927], [5.503, 8.643, 18.683], [2.687, 8.502, 21.413], [2.681, 1.501, 21.414], [6.693, 8.567, 15.581], [3.188, 6.81, 17.153], [1.571, 6.752, 21.119], [1.058, 5.457, 15.508], [0.095, 3.249, 22.513], [3.081, 10.109, 17.271], [7.936, 8.501, 21.414], [1.251, 8.499, 22.936], [8.436, 8.383, 19.178], [1.511, 0.99, 17.86], [1.248, 0.707, 15.808], [4.538, 6.576, 13.914], [4.244, 10.204, 18.882], [8.732, 2.799, 16.899], [2.87, 0.141, 10.318], [1.79, 4.539, 13.754], [9.941, 7.624, 14.152], [5.801, 4.677, 16.718], [1.763, 2.895, 16.921], [6.314, 4.139, 13.222], [4.45, 9.15, 14.163], [4.821, 5.212, 12.181], [9.447, 2.647, 14.938], [3.185, 10.282, 15.305], [9.585, 6.143, 15.313], [0.924, 2.935, 14.399], [3.892, 4.202, 17.023]]}, "structure_after_r2SCAN": {"cell_angstrom": [10.5, 10.5, 28.0], "elements": "Si O Si O O O O O O Si O O Si O O O Si O O O Si O O O Si O O O O O Si O Si Si Si Si Si Si O O O O O Si Si O O O Si O O Si O Si Si O O Si O Si O O O O Si O O O O O Si O O Hf O O O O O O O O Hf Hf O Hf O O Hf O O O O O O O O O Hf Hf Hf Hf Hf Hf Hf O Hf O O O O O Hf Hf Hf Hf O O O Hf O O O Hf O O O Hf O O O O O Hf Hf O O O O Hf O Hf O O Sc O O Sc O O Mg O Mg O O O Sc Mg Mg Sc O O", "tags": "001010011000010001111111000001010000111000110110110101100110010001101110211221221112112121212112221212111221111211212211222211222212122112121221111111111111111111", "positions_angstrom": [[4.132, 8.754, 5.762], [2.688, 8.373, 5.06], [9.844, 8.083, 12.741], [7.721, 10.191, 6.123], [3.154, 8.619, 11.968], [3.812, 10.216, 6.369], [1.936, 1.716, 5.88], [3.935, 2.704, 10.093], [5.426, 9.657, 10.745], [5.612, 3.394, 6.473], [0.353, 2.418, 7.97], [10.269, 0.332, 6.476], [8.254, 7.881, 8.297], [9.468, 3.056, 10.094], [8.756, 3.938, 7.732], [3.432, 5.638, 8.18], [9.342, 2.672, 8.563], [1.472, 2.128, 10.372], [10.58, 7.095, 11.654], [6.268, 1.628, 10.004], [3.822, 9.202, 10.626], [5.857, 4.306, 10.507], [10.076, 1.78, 12.167], [1.567, 6.122, 9.853], [0.407, 1.832, 6.431], [3.043, 1.366, 8.149], [9.001, 9.326, 8.28], [4.945, 4.82, 6.05], [0.233, 7.231, 5.381], [8.202, 7.914, 12.425], [9.237, 6.753, 5.82], [3.49, 8.016, 9.523], [8.638, 3.799, 6.105], [2.546, 6.866, 8.805], [3.883, 5.871, 6.625], [1.753, 7.31, 5.907], [1.135, 5.889, 11.384], [9.107, 0.496, 12.598], [6.641, 2.47, 15.526], [9.83, 2.774, 5.604], [2.514, 5.866, 5.73], [5.71, 3.415, 8.078], [0.68, 4.3, 11.67], [2.23, 1.84, 15.248], [7.04, 8.724, 5.904], [7.595, 5.957, 14.386], [3.772, 1.459, 14.783], [8.46, 1.379, 8.085], [5.48, 3.026, 9.644], [10.077, 9.656, 12.508], [4.424, 7.41, 6.65], [7.658, 6.8, 11.279], [5.634, 8.903, 5.099], [8.004, 4.793, 13.328], [0.212, 2.801, 11.1], [9.16, 6.843, 7.443], [8.917, 5.226, 5.392], [2.851, 1.57, 9.732], [8.012, 7.282, 9.785], [3.354, 1.25, 6.581], [6.888, 8.104, 7.425], [2.364, 5.944, 12.468], [7.098, 3.296, 5.808], [4.581, 2.198, 6.069], [8.854, 0.055, 7.235], [5.64, 1.087, 12.544], [7.874, 0.214, 11.534], [1.863, 7.658, 7.527], [8.338, 5.414, 11.825], [4.029, 3.695, 13.256], [6.297, 0.506, 11.189], [8.114, 7.74, 5.157], [9.983, 1.132, 22.701], [9.943, 2.877, 18.572], [9.342, 4.199, 14.037], [7.174, 1.13, 22.751], [9.984, 4.634, 22.698], [3.56, 8.075, 19.073], [2.244, 2.881, 20.939], [4.739, 8.131, 22.702], [9.23, 6.446, 16.884], [6.544, 6.032, 17.488], [3.297, 7.531, 13.586], [0.778, 9.879, 22.327], [8.679, 0.892, 14.073], [4.91, 2.76, 18.522], [4.734, 1.137, 22.697], [8.582, 1.227, 19.068], [8.611, 1.132, 21.228], [8.37, 9.939, 17.232], [4.775, 6.38, 20.742], [6.121, 6.819, 11.752], [9.99, 8.133, 22.701], [2.429, 8.245, 15.175], [6.797, 3.144, 18.097], [4.731, 4.634, 22.702], [7.173, 4.63, 22.752], [4.769, 2.888, 20.742], [7.53, 1.43, 17.074], [6.028, 6.381, 22.328], [9.816, 10.006, 18.628], [3.362, 4.632, 21.226], [2.485, 8.074, 17.185], [10.158, 6.118, 18.654], [4.942, 6.504, 18.602], [7.494, 2.882, 20.938], [0.781, 6.381, 22.323], [8.916, 4.611, 19.139], [3.771, 4.661, 19.071], [11.065, 1.194, 18.739], [3.558, 1.181, 19.089], [10.02, 2.88, 20.744], [2.527, 4.714, 17.122], [5.388, 2.387, 13.952], [8.611, 4.632, 21.227], [7.644, 7.816, 17.291], [10.023, 9.88, 20.744], [1.924, 4.632, 22.749], [1.381, 6.529, 17.782], [6.381, 7.637, 13.865], [1.924, 1.13, 22.755], [7.18, 8.133, 22.753], [7.497, 9.88, 20.935], [6.023, 2.882, 22.325], [5.773, 0.896, 17.86], [0.838, 4.274, 18.297], [7.499, 6.383, 20.941], [6.031, 9.88, 22.326], [2.247, 9.882, 20.939], [4.774, 9.878, 20.744], [1.022, 9.317, 17.87], [10.024, 6.383, 20.741], [6.122, 8.272, 18.548], [3.366, 8.132, 21.228], [3.36, 1.132, 21.228], [7.03, 8.327, 15.542], [3.787, 6.446, 16.978], [2.25, 6.383, 20.933], [1.556, 5.148, 15.342], [0.774, 2.88, 22.328], [3.658, 9.779, 17.071], [8.615, 8.132, 21.229], [1.93, 8.13, 22.75], [9.06, 8.023, 19.02], [2.12, 0.662, 17.684], [1.688, 0.388, 15.653], [4.832, 6.293, 13.878], [4.862, 9.846, 18.68], [9.309, 2.49, 16.688], [3.053, 0.094, 10.332], [2.151, 4.245, 13.592], [10.221, 7.475, 14.162], [6.409, 4.324, 16.518], [2.237, 2.603, 16.712], [6.671, 3.88, 13.135], [4.803, 8.872, 14.015], [5.122, 4.974, 12.174], [9.818, 2.358, 14.679], [3.559, 9.998, 15.116], [10.103, 5.84, 15.181], [1.303, 2.603, 14.201], [4.477, 3.798, 16.835]]}, "run_times": ["melt and quench of 2 cells with the learned potential PET-MAD, 64 runs (162 atoms): 2,001 to 4,975 s each on 4 vCPUs (AMD EPYC, Intel Xeon).", "r²SCAN relaxation, 128 runs (162 atoms): 108 to 693 s each on 16 vCPUs (AMD EPYC, Intel Xeon).", "HSE06 single point, 4 runs (162 atoms): 415 to 692 s each on 16 vCPUs (AMD EPYC)."]}